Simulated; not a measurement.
{"formula": "CaZrO3", "space_group": "Pm-3m", "property": "relaxed structure and ground state", "method": {"name": "r²SCAN", "program": "dft", "in_general": "The crystal is relaxed with density functional theory in a plane-wave PAW code, using r²SCAN, a meta-GGA functional, with spin. DFT starts from a learned potential's guess (PET-MAD or PET-OMat) where that lies near the starting structure, and from the starting structure too where the guess goes far. A few collinear magnetic orders are tried wherever a moment survives, and the relaxation keeps the starting symmetry unless such an order lowers it. All this is at 0 K, for perfectly ordered crystals, without zero-point energy, spin–orbit coupling, a Hubbard U or long-range dispersion forces."}, "values": {"volume_Å3_per_atom": 13.9, "density_g_per_cm3": 4.28, "formation_energy_eV_per_atom": -3.396, "cohesive_energy_eV_per_atom": 6.66, "band_gap_eV": 3.9, "least_direct_gap_eV": 4.23, "magnetic_order": "none"}, "structure": {"cell": {"a": 4.112}, "sites": [["Ca", "1a", 0, 0, 0], ["Zr", "1b", 0.5, 0.5, 0.5], ["O", "3c", 0, 0.5, 0.5]], "relaxed_in": "r²SCAN", "starting_structure": "a calculated one from the Materials Project", "before_relaxation": {"space_group": "Pm-3m", "cell": {"a": 4.137}, "sites": [["Ca", "1a", 0, 0, 0], ["Zr", "1b", 0.5, 0.5, 0.5], ["O", "3c", 0, 0.5, 0.5]]}}, "notes_on_the_results": {"notes": ["Relaxed CaZrO₃: space group Pm-3m, 5 atoms in the primitive cell, 13.90 Å³ per atom, 4.28 g/cm³", "Neighbours: Ca has 12 O at 2.91 Å [CaO₁₂ cuboctahedron]. Zr has 6 O at 2.06 Å [ZrO₆ octahedron]. O has 2 Zr at 2.06 Å (180° apart) and 4 Ca at 2.91 Å. The shortest Ca–Zr distance is 3.56 Å.", "Formation energy: −3.396 eV per atom, from fcc Ca (space group Fm-3m), ω-Zr (space group P6/mmm, lower in r²SCAN than its usual form) and O₂ molecules.", "Cohesive energy: 6.66 eV per atom, from free atoms. The elements' own are Ca 2.08, Zr 5.69, O 2.84. The calculated values leave out spin–orbit coupling.", "Magnetism: no moments survive from a start with parallel spins.", "Band gap (r²SCAN): 3.90 eV, indirect, from R to Γ. The least direct gap is 4.23 eV, at Γ."], "on_the_method": {"caveats": ["At room temperature the crystal is orthorhombic, so a measurement may be of that form and not of this one."]}}, "run_times": {"this_calculation": ["The learned potential PET-MAD, first guess at the structure, which DFT may not use (5 atoms): 21 s on 4 vCPUs (AMD EPYC).", "r²SCAN single point, 2 runs (5 atoms): 5 s (9×9×9 k-mesh) and 7 s (128 k-points, spin-polarised) on 4 vCPUs (Intel Xeon).", "r²SCAN relaxation (5 atoms, 128 k-points, 4 steps): 10 s on 4 vCPUs (Intel Xeon).", "r²SCAN single point with band energies, 2 runs (5 atoms, 128 k-points): 5 s (bands at 4 k-points) and 6 s (bands at 49 k-points) on 4 vCPUs (Intel Xeon).", "Together these used 3.6 vCPU-minutes."]}}